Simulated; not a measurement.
{"formula": "TaVCo2", "space_group": "P4/mmm", "property": "magnetic moments under pressure", "method": {"name": "r²SCAN, from cells of slightly less and more volume with the shape and atoms relaxed, at 0 K", "program": "dft", "known_error": "In our tests of r²SCAN on three strongly magnetic metals, the net moment's fall with pressure was within 12% of the measured one in two of them, but three times too small in YFe₂, and in 29 crystals whose d ln m/d ln V was 1 or more, another meta-GGA found no magnetic order in half, and typically differed by a factor of two in the rest."}, "notes": ["The values leave out spin–orbit coupling.", "The remaining notes are on the crystal's structure and ground state.", "r²SCAN puts the magnetic metals Cr, Fe and Co too low in energy beside many of their compounds, so one that has been made can seem unstable, most of all where that element is among its competing phases.", "r²SCAN can give a metal moments that are too large, or that the real one lacks, and can choose the wrong order."], "caution": "The crystal's structure or ground state is in some doubt; see the notes after the results.", "structure": {"cell": {"a": 2.988, "c": 5.963}, "sites": [["Ta", "1a", 0, 0, 0], ["V", "1b", 0, 0, 0.5], ["Co", "2h", 0.5, 0.5, 0.2634]], "relaxed_in": "r²SCAN", "starting_structure": "a calculated one from the Alexandria database"}, "values": {"log_moment_slope_with_log_volume": 0.69, "hydrostatic_bulk_modulus_GPa": 208}, "ground_state": {"method": "r²SCAN", "program": "dft", "energy_above_hull_meV_per_atom": 31, "magnetic_order": "ferromagnetic"}, "notes_on_the_results": {"notes": ["With 2% less and more volume (steps of 0.02 in ln V), and the shape and atoms relaxed, in the same magnetic order, the pressure changes by +4.34 and −3.97 GPa, which is a bulk modulus of 208 GPa. Each 1% of volume changes a by 0.36% and c by 0.29%.", "The integral of the spin density's size, which is 1.06 μB per atom, changes by −1.31% when squeezed and by +1.43% when stretched, so d ln m/d ln V is 0.69. The net moment changes by −0.019 and +0.019 μB per formula unit.", "The remaining notes are on the crystal's structure and ground state.", "The crystal lies 31 meV per atom above another structure of this formula, one from our own calculations in space group Fm-3m."]}, "run_times": {"this_property": ["r²SCAN relaxation in a fixed cell, 5 runs (4 atoms, 3,872 k-points, spin-polarised): from 14 s (1 step) to 32 s (3 steps) on 16 vCPUs (Intel Xeon), summing to 1.9 min."]}}